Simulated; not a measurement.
{"formula": "KSrNb2O6F", "space_group": "Immm", "property": "lattice thermal conductivity", "of": {"temperature_K": 600}, "method": {"name": "the phonons' Boltzmann equation with three-phonon, four-phonon and isotope scattering, and wave-like tunnelling between branches, on forces from r²SCAN", "program": "The DFT code, phono3py 4.13 and FourPhonon 1.3, with our own scripts for the force constants", "known_error": "In our tests near 300 K, some in PBEsol, crystals that were too anharmonic for this method or had imaginary modes came out at 0.3 to 4 times the measured value."}, "notes": ["An element's sites are numbered in the order in which the structure lists them.", "Wavevectors q are in the reciprocal axes of the conventional cell.", "The remaining notes are on the crystal's structure and ground state.", "The gap in r²SCAN is typically 20 to 30% too narrow, by our tests."], "caution": "Some of these results are doubtful; see the notes after them.", "structure": {"cell": {"a": 3.861, "b": 7.682, "c": 22.413}, "sites": [["K", "4i", 0, 0, 0.2351], ["Sr", "2a", 0, 0, 0], ["Sr", "2d", 0.5, 0, 0.5], ["Nb", "8l", 0, 0.2529, 0.3929], ["O", "4i", 0, 0, 0.4091], ["O", "4j", 0.5, 0, 0.0794], ["O", "8l", 0, 0.248, 0.0847], ["O", "8l", 0, 0.2743, 0.3146], ["F", "4h", 0, 0.2321, 0.5]], "relaxed_in": "r²SCAN", "starting_structure": "a measured one from the Crystallography Open Database"}, "values": {"conductivity_W_per_m_K": null}, "ground_state": {"method": "r²SCAN", "program": "dft", "energy_above_hull_meV_per_atom": 1, "magnetic_order": "none"}, "notes_on_the_results": {"notes": ["The conductivity isn't settled, since at 600 K the calculated widths of its phonons are on average 10.0% of their frequencies, and we trust this perturbation theory only up to 8%. The fitted force constants give no imaginary phonon.", "The solution itself came to 1.80 W/(m K), as a mean over directions. That and the figures below may be far off, and count as no values. In our tests, crystals that were too anharmonic mostly came out at 0.4 to 0.9 times their measured conductivities, but CuI at 4 times. The force constants were fitted to the forces in 64 randomly displaced supercells, with Born charges found by perturbation theory with r²SCAN.", "By direction, the solution came to 2.24 W/(m K) along a, 2.20 along b and 0.97 along c.", "The heat capacity is 2.56 MJ/(m³ K). In displacements as large as classical thermal motion's, the cubic forces are 21% of the harmonic ones. The strongest bonds set that figure, which says little of a loosely held atom. Over all the modes, most of which carry little heat, the phonons' widths are on average 10.0% of their frequencies. Four-phonon collisions make 22% of the scattering of those that carry the heat.", "Half of the heat is carried by phonons below 96 cm⁻¹, and nine tenths below 551, in a spectrum that reaches 948 and whose widest gap runs from 820 to 881. Half is carried by free paths of over 1.5 nm, in modes that hold 2.6% of the heat capacity. Half is carried by phonons that are faster than 3.1 km/s, and half by those that live longer than 0.62 ps. These medians follow whichever modes still carry the heat, so more scattering can raise them. Those figures are of the mean over directions. In the worst one, half of the heat is carried by modes that hold 0.09% of the heat capacity, and the carriers' velocities have a median component that way of 1.6 km/s, and their lifetimes a median of 4.2 ps. In the best, those are 2.2%, 2.7 km/s and 0.45 ps.", "By frequency, in steps of 100 cm⁻¹ from zero, the shares of the heat are 51, 15, 10, 12, 2, 0, 3 and 5%, with 2% above 800. By branch, counted from the lowest at each wavevector, the first 6 carry 18, 17, 11, 2, 1 and 1%, and the other 60 together 50%.", "These are the 8 modes with the largest shares of the heat on this mesh of 270 wavevectors, each with its number of equivalent wavevectors, its frequency, speed and lifetime, and their joint share: branch 1 at q = (0, 0, 1/3), ×2, 8 cm⁻¹, 1.6 km/s, 150 ps, 2.9%; branch 3 at q = (0, 1/5, 0), ×2, 60 cm⁻¹, 6.0 km/s, 3.5 ps, 2.3%; branch 1 at q = (1/9, 0, 0), ×2, 24 cm⁻¹, 3.4 km/s, 9.8 ps, 2.2%; branch 2 at q = (0, 1/5, 1/3), ×4, 33 cm⁻¹, 3.0 km/s, 7.6 ps, 2.1%; branch 3 at q = (0, 0, 1/3), ×2, 21 cm⁻¹, 4.2 km/s, 15 ps, 2.0%; branch 3 at q = (0, 1/5, 1/3), ×4, 63 cm⁻¹, 5.3 km/s, 2.3 ps, 1.9%; branch 2 at q = (1/9, 1/5, 1/3), ×8, 55 cm⁻¹, 3.5 km/s, 2.8 ps, 1.8%; branch 1 at q = (1/9, 0, 1/3), ×4, 28 cm⁻¹, 2.8 km/s, 7.0 ps, 1.8%. The modes nearest Γ also stand for the longer waves that the mesh misses, so their shares, and those of the lowest frequencies, depend on the mesh. The four-phonon rates are sampled at random, so the lifetime and share of a mode that is scattered mostly that way can be far off.", "It would be 21% higher without four-phonon scattering, the same with one isotope of each element, and the same by relaxation times, which treat every collision as resisting the flow. Tunnelling between modes gives 41% of it, or 0.74 W/(m K), which is left out of the shares of the heat above. Our own correction for the longest sound waves, which phono3py's mesh samples poorly, gives 6% of the conductivity. In grains of 100 nm, whose walls scatter every phonon, it is 1.71 W/(m K), or 95% as much. That includes 0.74 W/(m K) of tunnelling, which was calculated again with the walls' scattering added to the modes' widths. Of the heat in those grains, tunnelling aside, half is carried below 120 cm⁻¹ and nine tenths below 625, and the lowest three branches carry 41%. With tunnelling, the conductivity within such a grain is 2.16 W/(m K) along a, 2.11 along b and 0.87 along c. Tunnelling isn't calculated again for the mean values without four-phonon scattering and with one isotope of each element, but is held at 0.74 W/(m K).", "By the fitted force constants, the lowest optical mode at Γ is 72 cm⁻¹, with 42% of its kinetic energy on O (19% on O1 and 18% on O4), 37% on K and 15% on F; and the lowest mode of the waves that double the cell, at the zone-boundary point q = (0, 0, 1), is 17 cm⁻¹, moving the atoms mostly along a, with 43% of its kinetic energy on Nb, 24% on O and 22% on Sr (12% on Sr1). Under 40 cm⁻¹ the fit can be off by tens of cm⁻¹, and can hide a weak instability. A mode can be low because its atoms are heavy, so these shares needn't show which atom is held most loosely.", "At 600 K its phonons are strongly damped. Heat then also shifts their frequencies, which is left out, and can change the value by a third or more.", "A separate calculation of its harmonic spectrum, by frozen waves, found no imaginary mode at its own wavevectors."]}, "run_times": {"this_property": ["Drawing of randomly displaced supercells: 2 s on 4 vCPUs (AMD EPYC).", "r²SCAN single point, 52 runs: from 6 s (66 atoms, 4 k-points) to 25 s (110 atoms, 6 k-points) on 16 vCPUs (AMD EPYC), summing to 10 min.", "r²SCAN single point, 16 runs (88 atoms, 2 k-points): 22 to 27 s each on 4 vCPUs (AMD EPYC), summing to 6.6 min.", "r²SCAN DFPT permittivity and Born charges with their ground state (22 atoms, 36 k-points, further k-points of its own for the field's response): 22 s on 16 vCPUs (AMD EPYC).", "phono3py and FourPhonon, phonon Boltzmann transport with three-phonon scattering and randomly sampled four-phonon processes, after a fit of force constants to given forces (22 atoms, 270 three-phonon q-points): 4.3 min on 16 vCPUs (AMD EPYC).", "Together these used 4.4 vCPU-hours."]}}